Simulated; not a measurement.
{"formula": "MgMo2O5", "space_group": "Cmcm", "property": "Bader charges", "method": {"name": "r²SCAN+U (U = 2.7 eV on Mo), with Bader's analysis of the density", "program": "our DFT code", "known_error": "In our tests on over 100 crystals, our DFT code's and VASP's mean charges of an element differed by 0.01 e in the median, and by about 0.3 e at most, in perchlorates, where our DFT code's match a calculation with all the electrons."}, "notes": ["Sites are numbered by element in the order of the structure's list, and are given only where an element's atoms differ by 0.05 e or more.", "A Bader charge is not an oxidation state: in a salt it's usually smaller, and in an alloy it also counts how the atoms share the space.", "Our own script averages the atoms' charges, and gives any maximum of the density on a bond between two like atoms of a non-metal or metalloid to those atoms.", "The remaining notes are on the crystal's structure and ground state.", "The gap in r²SCAN+U may be too narrow, but a U on Mo or W can also open a gap in a crystal that is really a metal.", "r²SCAN+U can choose the wrong magnetic order, or give one to a crystal that really has none."], "caution": "The crystal's structure or ground state is in some doubt; see the notes after the results.", "structure": {"cell": {"a": 3.812, "b": 10.216, "c": 10.335}, "sites": [["Mg", "4c", 0, 0.1883, 0.25], ["Mo", "8f", 0, 0.1332, 0.5689], ["O", "4c", 0, 0.7693, 0.25], ["O", "8f", 0, 0.0448, 0.1152], ["O", "8f", 0, 0.3113, 0.0607]], "relaxed_in": "r²SCAN+U (U = 2.7 eV on Mo)", "starting_structure": "a calculated one from the Alexandria database"}, "values": {"mean_charges_e": {"Mg": 1.77, "Mo": 2.34, "O": -1.29}, "charges_of_unlike_sites_e": {"O1": -1.43, "O2": -1.22, "O3": -1.29}, "mean_basin_volumes_Å3": {"Mg": 4.9, "Mo": 11.3, "O": 14.6}}, "ground_state": {"method": "r²SCAN+U", "program": "our DFT code", "energy_above_hull_meV_per_atom": 95, "magnetic_order": "antiferromagnetic"}, "notes_on_the_results": {"notes": ["The remaining notes are on the crystal's structure and ground state.", "A U works against bonds between atoms of Mo or W, and favours moments in their place: in our tests with r²SCAN, it removed the pairs of MoO₂'s measured structure, and took the real La₂Mo₂O₇ from 9 to 67 meV per atom above the hull. Here such atoms have moments and lie near enough to bond, so those moments, the structure and any gap may be false, and the crystal may seem more stable than it is."]}, "run_times": {"this_property": ["Our DFT code, r²SCAN+U single point with Bader charges (32 atoms, 108 k-points, spin-polarised): 61 s on 16 vCPUs (AMD EPYC)."]}}